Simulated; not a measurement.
{"kind": "a ferroelectric domain wall's energy and its barrier to moving", "material": "ZrO₂", "phase": "the polar orthorhombic phase (Pca2₁), with its long axis a, its polar and spacer layers of oxygen stacked along b, and its polar axis c. Its non-polar parent is taken as the cubic fluorite", "condition": "a bulk crystal strained across its polar axis, by 0% along a and −1.5% along b, with c relaxed, as in a film", "wall": "180° wall on (100), with the tetragonal pattern kept and the polar layers shifted by half a cell", "domains": "B is A under the operation (a,−b,−c) about a cation's site of the cubic fluorite. The tetragonal pattern is the oxygen columns' alternating shift along a.", "route": "As the wall moves, each oxygen stays within its own tetrahedron of cations.", "method": "Plane-wave PAW DFT at 0 K, with no applied field and no zero-point energy, in our DFT code, whose builds are named with the runs below. The main method is r²SCAN+rVV10, on whose forces the structures were relaxed. The periodic cell has 120 sites and two walls, and is 53 Å long. Its first two vectors are the single domain's, and its third was free, under that domain's own stress, so that the energies are enthalpies. The two domains were joined at a plane and relaxed, from 1 start. The learned potential PET-MAD then relaxed 15 shaken or shifted copies of one wall, and found no other low form that passed our tests. The step is a climbing elastic band of 7 images, on which one wall moves by 2.64 Å to its next like place, everywhere at once. PET-MAD relaxed 4 starting paths, and DFT 1 of them, with steps that the potential proposed. For those starts and steps, a rough term for long-range electric fields was added to the potential. All that was done again in r²SCAN and PBEsol, each from its own relaxed crystal. The values in LDA and HSE06 are single points on the main method's structures, stretched to each one's own lattice, which tend to agree better than separate relaxations would. Our DFT code's energies are on a 4×4×1 k-mesh through Γ, where the relaxations had it shifted, at a cutoff of 540 eV (510 in HSE06). Its search for lower electronic states was on for each of those points, which were closed shells, without spin. A real wall moves far more easily, by small nuclei and with the help of heat.", "numerical_checks": "In a few early wurtzites and PbTiO₃, VASP's wall energies and barriers on the same structures lay within 3% of these. In 19 walls a search three times as wide changed no energy by over 0.1%, and lowered no barrier by over 3.4 mJ/m² (7%). In short cells of 17 wurtzites and PbTiO₃ the RPA's wall energies lay 3 to 14% over r²SCAN's, and its barriers within 9%. In AgI, CuI and CuBr its energies were 25 to 290% higher, and its barriers up to 41%. In nine fluorites its energies lay within 3%, but for the Pbca wall's, which were about 10 mJ/m² (35 to 71%) lower, and its barriers were up to 54% higher. In longer cells GaN's values moved by under 1%, and the energy and barrier of PbTiO₃'s 90° wall by 1.5 and 11%.", "series": ["The 180° wall on (100), with the tetragonal pattern kept and the polar layers shifted by half a cell, moving so that each oxygen stays within its own tetrahedron of cations, in bulk ZrO₂ that is strained across its polar axis, changing the strain along b"], "lab_check": "No measured wall energy, barrier or binding energy was found for HfO₂ or ZrO₂, so these values are unchecked. Of the first twelve 180° walls calculated in Hf₀.₅Zr₀.₅O₂, the main method's lowest is the one that is locally Pbca, which is the one that has been imaged (PMC8814215). That is a weak test, since earlier calculations agree. A preprint's line scans find more La at two of HfO₂'s walls than in the domains (arXiv:2603.15041), and our mark, set beforehand, was that La paired with a vacancy binds by over 0.05 eV at more than half of the walls. It does so at four of the six that were calculated, one of them by only 0.07 eV, and the other two give no binding, since the vacancy hops. That too is weak, as it tests only a sign, and our rule for telling a hop was settled after those runs.", "doubts": ["Some of these results are doubtful; see the notes after them."], "wall_energy_mJ_per_m2": {"r²SCAN+rVV10": 435.3, "r²SCAN": 382.8, "PBEsol": 416.0, "LDA": 467.7, "HSE06": 363.5}, "barrier_to_one_step_mJ_per_m2": {"r²SCAN": 7.5}, "agreement": "The methods agree on the sign of the wall's energy, and span 22% of the largest value. Only r²SCAN gave the barrier.", "frame": "The wall lies in the xy plane, with the domain A above it and B below, and a step moves it upwards, so that B grows. From the non-polar parent, A's cations are shifted against its anions towards +x, and B's towards −x, and at a 90° wall both towards +z as well. A row is a line of atoms along x.", "in_r²SCAN+rVV10": {"single_domain": {"lattice_Å": {"a": 5.271, "b": 4.984, "c": 5.109}, "tensile_stress_GPa": {"a": -1.7, "b": -5.1, "c": 0.0}, "change_of_polarisation_as_the_wall_passes_by_Berry_phases_µC_per_cm2": 113.4}, "expansion_across_the_wall_pm": 9, "offset_of_A's_cation_lattice_from_B's_along_x_and_y_pm": [-17, 0], "rows_across_the_wall": {"columns": "element, height above the wall (Å), shift along x (Å) from the middle of its four cations in the cubic parent", "rows": ["O -6.6 0.010", "O -6.6 0.540", "O -3.9 0.022", "O -3.9 0.470", "O -1.3 -0.023", "O -1.3 0.331", "O 1.3 -0.332", "O 1.3 0.022", "O 4.0 -0.471", "O 4.0 -0.022", "O 6.6 -0.541", "O 6.6 -0.010"]}, "bonds_and_charges": {"about": "An ion's neighbours are the counter-ions within 1.27 times the mean of its three shortest bonds.", "in_a_domain": {"Zr": {"ions_by_number_of_neighbours": {"7": 4}, "shortest_mean_longest_bond_Å": [2.024, 2.154, 2.238], "least_and_most_Bader_charge": [2.69, 2.69]}, "O": {"least_and_most_Bader_charge": [-1.35, -1.34]}}, "within_2.9_Å_of_the_wall": {"Zr": {"ions_by_number_of_neighbours": {"7": 6}, "shortest_mean_longest_bond_Å": [2.03, 2.163, 2.478], "least_and_most_Bader_charge": [2.69, 2.69]}, "O": {"least_and_most_Bader_charge": [-1.37, -1.32]}}}}, "in_r²SCAN": {"lattice_Å": {"a": 5.286, "b": 4.996, "c": 5.123}, "tensile_stress_GPa": {"a": -1.6, "b": -5.1, "c": 0.0}, "change_of_polarisation_as_the_wall_passes_by_Berry_phases_µC_per_cm2": 109.1}, "in_PBEsol": {"lattice_Å": {"a": 5.256, "b": 4.974, "c": 5.097}, "tensile_stress_GPa": {"a": -1.7, "b": -4.9, "c": 0.0}, "change_of_polarisation_as_the_wall_passes_by_Berry_phases_µC_per_cm2": 114.6}, "band_edges": {"about": "On the k-mesh, with the potentials lined up in the middles of the domains.", "r²SCAN+rVV10": {"gap_of_a_single_domain_eV": 4.365, "gap_of_the_cell_with_walls_eV": 4.391, "shifts_of_its_valence_and_conduction_edges_eV": [0.02, 0.05]}, "HSE06": {"gap_of_a_single_domain_eV": 5.486, "gap_of_the_cell_with_walls_eV": 5.514, "shifts_of_its_valence_and_conduction_edges_eV": [0.02, 0.05]}}, "structure_in_r²SCAN+rVV10": {"about": "The atoms within 5.5 Å of the plane where the domains were joined, in Å.", "cell": [[5.109, 0.0, 0.0], [0.0, 4.984, 0.0], [0.13, 0.046, 52.886]], "atoms": ["Zr 0.090 0.081 -5.146", "Zr 2.659 2.413 -5.458", "O 1.856 4.027 -4.541", "O 4.372 4.039 -3.456", "O 1.392 1.408 -3.798", "O 3.941 1.426 -4.130", "Zr 0.062 2.420 -2.519", "Zr 2.657 0.060 -2.786", "O 1.680 3.567 -1.793", "O 4.190 3.553 -0.946", "O 1.289 1.161 -1.038", "O 3.874 1.159 -1.541", "Zr -0.039 0.055 0.120", "Zr 2.628 2.547 -0.115", "O 1.299 3.652 1.042", "O 3.824 3.651 1.545", "O 0.908 1.074 1.799", "O 3.507 1.060 0.950", "Zr -0.067 2.552 2.790", "Zr 2.527 -0.073 2.523", "O 1.198 3.900 3.803", "O 3.758 3.919 4.134", "O 0.733 1.535 4.546", "O 3.325 1.547 3.459", "Zr -0.070 -0.080 5.462", "Zr 2.500 2.573 5.150"]}, "notes_on_the_results": {"doubts": ["In r²SCAN+rVV10: The cell's two walls aren't alike, so the energy rests on their mean, while the step is one's.", "In r²SCAN+rVV10: The barrier is under 4 mJ/m², too low for this calculation to resolve.", "In PBEsol: The barrier is under 4 mJ/m², too low for this calculation to resolve.", "So flat a band is near the limit of its relaxation. "]}, "run_times": ["r²SCAN+rVV10 relaxation of the unit cell in our DFT code, with starts or steps proposed by the learned potential PET-MAD, and its Berry phases, 2 runs (12 atoms): 42 to 51 s each on 8 vCPUs (AMD EPYC).", "r²SCAN+rVV10 relaxations and elastic bands of a clean wall in our DFT code, with starts or steps proposed by the learned potential PET-MAD and a rough term for long-range fields (120 atoms): 1,786 s on 16 vCPUs (Intel Xeon).", "r²SCAN+rVV10 single points in our DFT code, with a search for lower electronic states (120 atoms): 563 s on 16 vCPUs (AMD EPYC).", "LDA relaxation of the unit cell in our DFT code, with starts or steps proposed by the learned potential PET-MAD, and its Berry phases, 2 runs (12 atoms): 42 to 120 s each on 8 vCPUs (AMD EPYC, Intel Xeon).", "LDA single points in our DFT code, with a search for lower electronic states (120 atoms): 287 s on 16 vCPUs (Intel Xeon).", "HSE06 relaxation of the unit cell in our DFT code, with starts or steps proposed by the learned potential PET-MAD, 2 runs (12 atoms): 51 to 73 s each on 8 vCPUs (AMD EPYC).", "HSE06 single points in our DFT code, with a search for lower electronic states (120 atoms): 6,076 s on 32 vCPUs (Intel Xeon).", "r²SCAN relaxation of the unit cell in our DFT code, with starts or steps proposed by the learned potential PET-MAD, and its Berry phases, 2 runs (12 atoms): 49 to 427 s each on 8 vCPUs (AMD EPYC, Intel Xeon).", "r²SCAN relaxations and elastic bands of a clean wall in our DFT code, with starts or steps proposed by the learned potential PET-MAD and a rough term for long-range fields (120 atoms): 5,060 s on 16 vCPUs (Intel Xeon).", "r²SCAN single points in our DFT code, with a search for lower electronic states (120 atoms): 603 s on 16 vCPUs (AMD EPYC).", "PBEsol relaxation of the unit cell in our DFT code, with starts or steps proposed by the learned potential PET-MAD, and its Berry phases, 2 runs (12 atoms): 51 to 59 s each on 8 vCPUs (AMD EPYC).", "PBEsol relaxations and elastic bands of a clean wall in our DFT code, with starts or steps proposed by the learned potential PET-MAD and a rough term for long-range fields (120 atoms): 1,470 s on 16 vCPUs (AMD EPYC).", "PBEsol single points in our DFT code, with a search for lower electronic states (120 atoms): 103 s on 16 vCPUs (AMD EPYC)."]}